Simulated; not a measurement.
{"formula": "K2TlGaO4", "space_group": "I-4", "property": "effective masses", "method": {"name": "r²SCAN without spin–orbit coupling or phonons, as the bare bands' conductivity masses, averaged over each edge's carriers at 300 K", "program": "The DFT code and BoltzTraP2 26.3.1", "known_error": "In our tests against HSE06 with spin–orbit coupling, r²SCAN's mean masses were 8% off for the electrons of 12 semiconductors and 13% off for the holes of nine, which were mostly too light."}, "notes": ["A carrier's mass is the harmonic mean over directions.", "The distance to the next band is the least at one k-point, among the states within 0.1 eV of the edge.", "The remaining notes are on the crystal's structure and ground state.", "The gap in r²SCAN is typically 20 to 30% too narrow, by our tests."], "values": {"electron_mass_mₑ": 0.46, "electron_masses_by_direction_mₑ": {"in the ab plane": 0.48, "along c": 0.42}, "electron_density_of_states_mass_mₑ": 0.45, "effective_density_of_conduction_states_at_300_K_per_cm3": 7.5e+18, "conduction_bottom_at": "Γ", "distance_to_the_next_conduction_band_eV": 4.69, "hole_mass_mₑ": 2.3, "hole_masses_by_direction_mₑ": {"in the ab plane": 3.6, "along c": 1.3}, "hole_density_of_states_mass_mₑ": 2.3, "effective_density_of_valence_states_at_300_K_per_cm3": 8.9e+19, "valence_top_at": "Γ", "distance_to_the_next_valence_band_eV": 0.35}, "structure": {"cell": {"a": 5.946, "c": 7.631}, "sites": [["K", "2a", 0, 0, 0], ["K", "2c", 0, 0.5, 0.25], ["Tl", "2b", 0, 0, 0.5], ["Ga", "2d", 0, 0.5, 0.75], ["O", "8g", 0.1582, 0.2783, 0.6313]], "relaxed_in": "r²SCAN", "starting_structure": "a calculated one from the Alexandria database"}, "ground_state": {"method": "r²SCAN", "program": "dft", "energy_above_hull_meV_per_atom": 50, "magnetic_order": "none"}, "run_times": {"this_property": ["r²SCAN single point with band energies, 4 runs (8 atoms, 4×4×4 k-mesh): from 14 s (bands at 60 k-points) to 35 s (bands at 127 k-points) on 4 vCPUs (Intel Xeon), summing to 81 s.", "r²SCAN single point with band energies, 2 runs (8 atoms, 4×4×4 k-mesh, bands at 320 k-points): 9 to 18 s each on 16 vCPUs (Intel Xeon).", "BoltzTraP2, band interpolation and Boltzmann transport (8 atoms, 4 bands, 271 irreducible k-points): 23 s on 4 vCPUs (AMD EPYC).", "Together these used 14 vCPU-minutes."]}}